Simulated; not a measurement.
{"formula": "Cs2CeSc2S6", "space_group": "C2/m", "property": "relaxed structure and formation energy", "method": {"name": "r²SCAN+rVV10", "program": "dft", "known_error": "On compounds with a large volume per atom in our tests, it missed measured formation enthalpies by 0.06 eV per atom and volumes by 1.7% on average. Its competing phases and elements may have used any of our builds. Put on one zero, their energies agreed within 0.13 meV per atom in nine of ten, but about one magnetic run in fifty ended in another state."}, "notes": ["A learned potential took the relaxation's first steps, and DFT finished it. No distortion of lower symmetry was looked for, except any that an order of spins or orbitals brings, so the crystal may be unstable against one.", "The hull is built from a list of measured and predicted phases of these elements, in the same method. Most of those were relaxed by a learned potential and then loosely by DFT, which in a few left the potential's cell as it was.", "In our tests the cohesive energies of 22 transition metals missed by 0.4 eV per atom on average, and a compound carries its elements' errors in proportion.", "A label such as S1 counts that element's sites, in the structure's order.", "The formation energy is relative to bcc Cs, fcc Ce, hcp Sc (ferromagnetic in r²SCAN+rVV10, unlike the real metal; the moments lower that metal by about 40 meV per Sc atom) and orthorhombic S₈.", "Our list of phases has no other structure of this formula, so none was compared.", "r²SCAN leaves the 4f electron of trivalent Ce at the Fermi level, which can make an insulator a metal. A partly filled 4f shell has several states in r²SCAN, and a calculation can end in one that is up to 0.1 eV per atom above the lowest.", "The gap in r²SCAN+rVV10 is typically 20 to 30% too narrow, by our tests."], "caution": "Some of these results are doubtful; see the notes after them.", "structure": {"cell": {"a": 6.681, "b": 11.645, "c": 8.432, "beta": 105.25}, "sites": [["Cs", "4g", 0, 0.1658, 0], ["Ce", "2c", 0, 0, 0.5], ["Sc", "4h", 0, 0.3333, 0.5], ["S", "4i", 0.2888, 0, 0.3253], ["S", "8j", 0.23, 0.1728, 0.6737]], "relaxed_in": "r²SCAN+rVV10", "before_relaxation": {"source": "a calculated one from the Alexandria database", "space_group": "C2/m", "cell": {"a": 6.738, "b": 11.749, "c": 8.514, "beta": 105.37}, "sites": [["Cs", "4g", 0, 0.1658, 0], ["Ce", "2c", 0, 0, 0.5], ["Sc", "4h", 0, 0.3332, 0.5], ["S", "4i", 0.2883, 0, 0.3274], ["S", "8j", 0.2294, 0.1728, 0.6721]]}}, "values": {"formation_energy_eV_per_atom": -2.035, "energy_above_hull_meV_per_atom": 10, "cohesive_energy_eV_per_atom": 5.02, "band_gap_eV": 1.41, "gap_is_direct": true, "least_direct_gap_eV": 1.41, "density_g_per_cm3": 3.61, "volume_Å3_per_atom": 28.77, "magnetic_order": "none", "dimensions_of_bonding": 3, "is_polar": false, "nearest_neighbours_Å": {"Sc–S": 2.61, "Ce–S": 2.72, "Cs–S": 3.43}, "neighbours": {"Cs": "6 S (2 at 3.43 and 4 at 3.49 Å)", "Ce": "6 S at 2.72 Å [CeS₆ octahedron, angles 84 to 96°]", "Sc": "6 S at 2.61 Å [ScS₆ octahedron, angles 84 to 94°]", "S1": "2 Sc at 2.61 Å, 1 Ce at 2.72 Å and 2 Cs at 3.49 Å", "S2": "2 Sc at 2.61 Å, 1 Ce at 2.72 Å and 2 Cs at 3.43 and 3.49 Å"}, "shortest_distances_of_other_pairs_Å": {"Cs–Cs": 3.86, "Sc–Sc": 3.86, "Ce–Sc": 3.86}, "lowest_mixture_of_other_formulas": [{"formula": "CsSc3S5", "space_group": "Pnma", "share_of_atoms": 0.327, "formation_energy_eV_per_atom": -2.177, "structure_is_from": "OQMD"}, {"formula": "CsScS2", "space_group": "P6_3/mmc", "share_of_atoms": 0.291, "formation_energy_eV_per_atom": -2.014, "structure_is_by_analogy": true}, {"formula": "CsCeS2", "space_group": "P6_3/mmc", "share_of_atoms": 0.218, "formation_energy_eV_per_atom": -2.132, "structure_is_by_analogy": true}, {"formula": "CsCe2S6", "space_group": "Amm2", "share_of_atoms": 0.164, "formation_energy_eV_per_atom": -1.72, "structure_is_by_analogy": true}], "energy_above_that_mixture_meV_per_atom": 10}, "notes_on_the_results": {"notes": ["Through its 6 S, Ce shares edges with 6 Sc. Through its 6 S, Sc shares edges with 3 Ce and 3 Sc. That count leaves out Cs.", "The relaxed crystal is itself among the listed phases, one from Alexandria.", "No moments survive from a start with parallel spins.", "The band gap is direct, at Γ. The conduction bands are as low at the zone-boundary point k = (0.5, 0.5, −0.5), to within 0.01 eV. Here k is in the reciprocal axes of the conventional cell.", "Its Ce comes out tetravalent, with no moment, which is doubtful in a compound without N, O, F or Cl: in our tests Ce was trivalent in all 30 such compounds that had a gap and a measured structure, though most of their formulas ask for that. So the real crystal, if it exists, may have moments on Ce, and then a narrower gap or none, whatever the method's usual error."]}, "run_times": {"relaxation_and_ground_state": ["The learned potential PET-MAD, first guess at the structure, which DFT may not use (11 atoms): 16 s on 4 vCPUs (AMD EPYC).", "r²SCAN+rVV10 single point (11 atoms, 30 k-points, spin-polarised): 25 s on 4 vCPUs (Intel Xeon).", "r²SCAN+rVV10 single point (11 atoms, 120 k-points): 6 s on 16 vCPUs (AMD EPYC).", "r²SCAN+rVV10 relaxation (11 atoms, 30 k-points, 5 steps): 11 s on 16 vCPUs (Intel Xeon).", "r²SCAN+rVV10 single point with band energies, 2 runs (11 atoms, 30 k-points): 5 s (bands at 52 k-points) and 7 s (bands at 76 k-points) on 16 vCPUs (AMD EPYC).", "Together these used 10 vCPU-minutes."]}}